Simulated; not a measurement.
{"material": "amorphous Ta₅₅La₁₈Nb₁₆Hf₁₁ oxide", "nominal_atomic_percent": {"Hf": 3.37, "La": 5.51, "Nb": 4.9, "O": 69.37, "Ta": 16.85}, "how_its_cells_were_made": "The learned potential PET-MAD-S 1.6 cooled 6 melts of about 101 atoms (starting temperature 3900 to 4500 K) at 87 to 99 K/ps, with its pressure corrected to DFT's, to 45% of their starting temperature, and then to 300 K in a few ps. VASP, in r²SCAN+rVV10 without spin, then relaxed each glass's atoms and volume at 0 K. Springs kept the hot anions from pairing. So fast a quench leaves more disorder than a real glass has, and the composition may really crystallise or unmix.", "cells": 6, "density": {"method": "The volume that VASP's r²SCAN+rVV10 gave after the learned potential's quench.", "known_error": "It was 4% from the measured density (root mean square) in 45 oxide glasses and dense films.", "g_per_cm3": 7.17}, "thermal_conductivity": {"method": "Calculated by the harmonic theory of Allen and Feldman, in r²SCAN+rVV10 without spin, by our plane-wave PAW DFT code. That relaxed each cell's atoms again at its volume, to 0.003 eV/Å, and found its force constants by perturbation theory, at 500 eV and Γ. They were interpolated to 4×4×4 wavevectors, with the long-ranged forces of the Born charges. A mode's diffusivity sums its couplings to the others by the heat flux, and we gave that sum's delta function a Gaussian's standard deviation of 1 to 1.1 meV, which is four spacings of the lower half of the modes. The modes have Bose–Einstein statistics, and the structure is frozen at every temperature. Anharmonicity, the long free paths of sound waves, any electrons' heat and a film's interfaces are left out.", "known_error": "It usually reads low, and it failed its check on films. For about 55 bulk oxide glasses at room temperature, it gave a median 0.8 of the measured value, and 0.65 to 1.1 for eight in ten. About a quarter of those were measured as diffusivities, which we multiplied by our own heat capacities. For 19 oxide and nitride films the median was 0.8 too, but that range was 0.5 to 1.6, and it predicted the changes between one laboratory's films no better than assuming none. In–Zn and In–Ga–Zn oxides read 0.45 to 0.75, and no oxide of Hf or Zr could be checked. Other temperatures are nearly unchecked, and the cold values can be much lower still, as Si₃N₄'s was at 100 K.", "numerical_tests": "In tests on three to fourteen oxide cells each, other k-points, a higher cutoff or HSE06 moved the value at 300 K by under 2%. Twice the atoms moved Al₂O₃'s by 2%, and SiO₂'s by −1 ± 8%. VASP's force constants, with our own sum, agreed within 3% in two cells.", "cautions": ["Some of these results are doubtful; see the notes after them."], "at_300_k_w_per_m_k": 0.681, "its_standard_error_over_the_cells": 0.01, "by_cell_at_300_k_w_per_m_k": {"1": 0.649, "2": 0.687, "3": 0.727, "4": 0.672, "5": 0.705, "6": 0.647}, "thermal_diffusivity_at_300_k_mm2_per_s": 0.303, "by_temperature_w_per_m_k": {"100 K": 0.359, "150 K": 0.48, "200 K": 0.568, "250 K": 0.633, "300 K": 0.681, "400 K": 0.743, "500 K": 0.779, "600 K": 0.8}, "notes_on_the_results": {"cautions": ["In cell 3, some interpolated modes away from Γ are imaginary, and are left out."]}}, "minimum_thermal_conductivity": {"method": "Cahill and Pohl's formula, for comparison, with the speeds of sound from Voigt's averages of VASP's r²SCAN+rVV10 elastic constants. For those a learned potential proposed how the ions follow a strain.", "known_error": "For about 75 oxides and nitrides, the value at 300 K was a median 1.0 times the measured one, and 0.7 to 1.6 for eight in ten. Such cells' Young's moduli average about a fifth under the measured ones, so the speeds are probably a tenth low.", "longitudinal_and_transverse_speeds_km_per_s": [4.1, 2.15], "at_300_k_w_per_m_k": 0.75, "at_high_temperature_w_per_m_k": 0.81}, "thermodynamics": {"method": "Our harmonic sums over the same r²SCAN+rVV10 modes of our DFT code, at constant volume.", "known_error": "They weren't checked against measurements. They leave out anharmonicity, expansion, the glass transition and the configurational entropy.", "heat_capacity_j_per_g_k": {"100 K": 0.139, "150 K": 0.202, "200 K": 0.25, "250 K": 0.287, "300 K": 0.314, "400 K": 0.349, "500 K": 0.37, "600 K": 0.383}, "vibrational_entropy_at_300_k_j_per_k_and_mole_of_atoms": 21.0, "zero_point_energy_mev_per_atom": 68.8}, "vibrations": {"method": "Our sums over the same harmonic r²SCAN+rVV10 modes and Allen–Feldman diffusivities of our DFT code, with the cells pooled. A participation ratio is 1 where all atoms share a mode's energy equally.", "known_error": "They weren't checked against measurements. In four cells of various glasses, VASP's wavenumbers agreed within about 5 cm⁻¹ (root mean square). So small a cell describes the lowest band poorly, and overstates a localised mode's participation ratio.", "columns": ["per cent of the modes", "their mean diffusivity in mm²/s", "per cent of the conductivity at 300 K", "their mean participation ratio at Γ", "per cent of the infrared intensity at Γ, by the Born charges of every cell"], "by_wavenumber_per_cm": {"0 to 50": [2.8, 0.674, 8.3, 0.19, 0.2], "50 to 100": [8.9, 0.435, 16.8, 0.24, 0.9], "100 to 150": [9.6, 0.346, 14.2, 0.3, 2.3], "150 to 200": [9.2, 0.282, 10.8, 0.36, 3.8], "200 to 250": [8.5, 0.252, 8.5, 0.38, 5.4], "250 to 300": [7.7, 0.267, 7.8, 0.36, 8.1], "300 to 350": [6.9, 0.278, 7.0, 0.35, 9.0], "350 to 400": [6.8, 0.26, 6.0, 0.32, 8.1], "400 to 450": [6.0, 0.243, 4.6, 0.29, 7.3], "450 to 500": [5.5, 0.217, 3.5, 0.24, 6.7], "500 to 550": [4.4, 0.216, 2.5, 0.19, 7.4], "550 to 600": [4.0, 0.23, 2.2, 0.19, 7.9], "600 to 650": [4.2, 0.221, 2.0, 0.2, 9.8], "650 to 700": [3.8, 0.263, 2.0, 0.22, 8.6], "700 to 750": [2.6, 0.269, 1.2, 0.2, 5.8], "750 to 800": [2.1, 0.312, 1.0, 0.2, 2.5], "800 to 850": [2.2, 0.248, 0.7, 0.2, 2.3], "850 to 900": [2.6, 0.191, 0.6, 0.13, 2.2], "900 to 950": [1.6, 0.147, 0.2, 0.11, 1.2], "950 to 1000": [0.6, 0.064, 0.0, 0.06, 0.4]}}, "dielectric_response": {"method": "Perturbation theory in r²SCAN+rVV10 by our DFT code, on a shifted 2×2×2 mesh, with the ions' part from the harmonic modes at Γ. One soft mode can dominate that part in a cell, so these are medians over every cell.", "known_error": "These weren't themselves checked against measurements. In 356 oxide cells both constants were a median 2% above those of a method in VASP, whose static constant erred by about 25% against measured oxides. That one was 1.6 to 1.8 times too high for five of nine films with much La or Zr, and only 0.4 to 0.6 of the four highest measured constants, those of Nb₂O₅, SrTa₂O₆, LaLuO₃ and a bismuth borate.", "electronic_dielectric_constant": 4.3, "static_dielectric_constant": 21.4, "mean_born_charges_e": {"Hf": 5.26, "La": 4.57, "Nb": 5.6, "O": -2.45, "Ta": 5.85}}, "run_times": ["r²SCAN+rVV10 relaxation, perturbation theory with a field and Allen–Feldman sums in our DFT code, 6 runs (98 to 104 atoms): 582 to 767 s each on 16 vCPUs (AMD EPYC)."]}